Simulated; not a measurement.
{"formula": "FeSi2", "space_group": "Cmce", "property": "point defect", "of": {"defect": "Ge on Si's site", "site": ["Si", "16g", 0.1282, 0.2265, 0.4506]}, "method": {"name": "r²SCAN supercell at one k-point, searched from several starting structures in PBEsol, corrected for its size, and set against HSE06's band edges, with the energies of the states that are stable or nearly so from a larger supercell of 144 atoms", "program": "VASP 6.6.1, with our DFT code for the band edges and the permittivity, and pydefect 0.10.1 for the correction", "known_error": "This sort of defect wasn't checked systematically, but donors' levels deeper than 0.1 eV were 0.4 eV from measured ones on average, and anion vacancies' 0.6 eV; formation energies were 0.5 eV off for Schottky and Frenkel pairs, nearly all in halides, and a like calculation of neutral oxygen vacancies was 0.8 eV off; those tests had no larger supercell."}, "notes": ["The remaining notes are on the crystal's structure and ground state.", "In an intermetallic compound, boride, carbide or silicide of a transition metal, the gap in r²SCAN can be too wide as well as too narrow."], "values": {"host_band_gap_eV": 1.6, "stable_charges": [0], "further_charges_may_be_stable": true, "transition_levels": [], "formation_energy_with_fermi_level_at_valence_band_top_eV": {"0": 0.56}, "formation_energy_with_fermi_level_in_mid_gap_eV": 0.56, "growth_for_these_energies": {"favours_the_defect": "most", "chemical_potentials_from_elements_at_0_K_eV": {"Ge": 0.0, "Si": -0.3}, "in_equilibrium_with": ["elemental Ge", "solid FeSi from the Materials Project"]}}, "structure": {"cell": {"a": 9.815, "b": 7.704, "c": 7.755}, "sites": [["Fe", "8d", 0.2168, 0, 0], ["Fe", "8f", 0, 0.1932, 0.1878], ["Si", "16g", 0.1267, 0.0444, 0.727], ["Si", "16g", 0.1282, 0.2265, 0.4506]], "relaxed_in": "r²SCAN", "starting_structure": "a measured one from the Crystallography Open Database"}, "ground_state": {"method": "r²SCAN", "program": "our DFT code", "energy_above_hull_meV_per_atom": 0, "magnetic_order": "none"}, "notes_on_the_results": {"notes": ["Charges from +2 to −2 were calculated, in a supercell of 72 atoms whose images lie 9.8 Å apart. There, at one mean-value k-point, away from Γ, VASP relaxed 54 defect structures with PBEsol, and then, with r²SCAN, the best at each charge that the defect held. A relaxation stops, often at its first step in the second functional, once it is predicted to gain under 4 meV more in the first or 8 meV in the second, and that gain is counted. One that runs out of steps may have up to 50 meV left. The size correction (after Kumagai and Oba) uses a static permittivity of 38 to 40 by axis. Each of two sites of Si had its own search through the charges. The numbers here are for the site Si2, on which the defect costs least in r²SCAN, to within 0.1 eV, in mid-gap.", "Aligned by the mean electrostatic potential, HSE06's valence-band top lies 0.30 eV below r²SCAN's, and its conduction-band bottom 0.38 eV above r²SCAN's, whose gap is 0.92 eV with the supercell's settings. Unless it is said below, a deep level stays put while those edges move, so its depth changes by that edge's shift.", "With r²SCAN, VASP also relaxed the states that are stable or nearly so in a larger supercell, of 144 atoms whose images lie 12.5 Å apart, and corrected them likewise. That changed their energies by 0.00 eV at 0 and −0.03 eV at −1. The results include those changes, while the structures and any other state's energy are the first cell's. Counting from the valence-band top, the first cell alone gave no level in the gap.", "The defect is neutral at every Fermi level, with no level in the gap.", "At a charge of 0, it has 4 Fe at 2.35 to 2.43 Å and 5 Si at 2.50 to 2.61 Å, where Si had 4 Fe at 2.31 to 2.41 Å and 5 Si at 2.47 to 2.56 Å.", "The levels on the other site are only for information, and are from r²SCAN's energies in the first supercell, counted from HSE06's valence-band top. On Si1 it costs 0.08 eV more in mid-gap, and has no level in the gap.", "These further numbers aren't settled. A state at a charge of −1 isn't counted, since a carrier is too loosely held for this method to be trusted on its energy. If it is counted, then by r²SCAN's own states, at 0 and −1, (0/−1) lies 0.01 eV below the conduction-band bottom. A carrier in a wide orbital is counted from its band edge there, and moves with it from r²SCAN to HSE06. The energy of so spread an electron depends on the cell. At its one k-point, the perfect crystal's lowest empty level lies 0.10 eV above the conduction-band bottom.", "An electron that might trap itself beside it wasn't sought. Only the nearest neighbours are listed, so longer bonds may be left out. An element's sites are numbered in the order in which the structure lists them. HSE06 may make the gap of a non-magnetic compound of Fe far too wide, as it does pyrite's by over 1 eV, so levels may lie nearer one edge or both than is given. The edges' error also passes into the formation energies of charged states, and of those with a shallow or localised carrier."]}, "run_times": {"this_property": ["Our DFT code, r²SCAN single point (24 atoms, 36 k-points): 13 s on 4 vCPUs (AMD EPYC).", "Our DFT code, HSE06 single point with band energies (24 atoms, 64 k-points, bands at 4 k-points): 3.9 min on 16 vCPUs (AMD EPYC).", "Our DFT code, r²SCAN single point with band energies (24 atoms, 64 k-points, bands at 4 k-points): 18 s on 4 vCPUs (AMD EPYC).", "Our DFT code, r²SCAN DFPT Γ-point phonons, permittivity and Born charges with their ground state (24 atoms, 72 k-points, further k-points of its own for the field's response): 91 s on 16 vCPUs (AMD EPYC).", "pydefect, finite-size charge corrections, 50 runs: 2 to 4 s each on 4 vCPUs, summing to 1.9 min.", "Its runs, timed or not, include those on the perfect crystal, and any on an element, but not those behind its hull of competing phases."]}}